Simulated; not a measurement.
{"formula": "CaCrO3", "space_group": "C2/c", "property": "electric field gradients and quadrupole couplings", "method": {"name": "r²SCAN+U (U = 1 eV on Cr)", "program": "dft", "known_error": "In our tests on 74 crystals, none a known magnet or with a U, 83 quadrupole couplings lay typically 10% from the measured ones, but small ones can be far off, and in four salts with nearly degenerate d orbitals Fe's Mössbauer splittings were mostly 1.6 to 3 times too large."}, "notes": ["The gradients are for atoms at rest. Vzz is the tensor's principal value of largest size. A coupling is the size of eQVzz/h, for the isotope's tabulated quadrupole moment Q (Stone, IAEA, INDC(NDS)-0833, 2021). A site's number counts its element's sites in the structure's order.", "The gradients are those of the magnetic state, whose order, uneven filling of the orbitals or slight distortion can give a site a gradient or an asymmetry that the structure's symmetry forbids. Where it makes a site's atoms differ, the largest is given. An NQR line leaves out the hyperfine field of that order, which would split it.", "The remaining notes are on the crystal's structure and ground state.", "r²SCAN+U can choose the wrong magnetic order, or give one to a crystal that really has none.", "With a U, an order of the d orbitals can distort a crystal far more than it really does."], "caution": "The crystal's structure or ground state is in some doubt; see the notes after the results.", "structure": {"cell": {"a": 9.036, "b": 5.354, "c": 5.335, "beta": 125.67}, "sites": [["Ca", "4e", 0, 0.2414, 0.25], ["Cr", "4c", 0.25, 0.25, 0], ["O", "4e", 0, 0.6779, 0.25], ["O", "8f", 0.2105, 0.0032, 0.6979]], "relaxed_in": "r²SCAN+U (U = 1 eV on Cr)", "starting_structure": "a calculated one from the Open Quantum Materials Database"}, "values": {"sites": {"Ca": {"Vzz_1e21_V_per_m2": -1.63, "asymmetry": 0.69, "isotope": "43Ca", "quadrupole_coupling_size_MHz": 1.61, "highest_NQR_line_MHz": 0.328}, "Cr": {"Vzz_1e21_V_per_m2": -6.79, "asymmetry": 0.34, "isotope": "53Cr", "quadrupole_coupling_size_MHz": 24.6, "highest_NQR_line_MHz": 12.5}, "O1": {"Vzz_1e21_V_per_m2": 5.34, "asymmetry": 0.37, "Vzz_axis": "towards a neighbouring Cr", "isotope": "17O", "quadrupole_coupling_size_MHz": 3.31, "highest_NQR_line_MHz": 0.967}, "O2": {"Vzz_1e21_V_per_m2": 6.97, "asymmetry": 0.55, "Vzz_axis": "towards a neighbouring Cr", "isotope": "17O", "quadrupole_coupling_size_MHz": 4.31, "highest_NQR_line_MHz": 1.23}}}, "ground_state": {"method": "r²SCAN+U", "program": "dft", "energy_above_hull_meV_per_atom": 56, "magnetic_order": "antiferromagnetic"}, "notes_on_the_results": {"notes": ["By Löwdin's projections, O1's p orbital along the axis of Vzz holds 1.56 electrons, and the two across it 1.68 each on average; O2's p orbital along the axis of Vzz holds 1.55 electrons, and the two across it 1.72 each on average. These counts move charge from anions to cations, so they compare only between sites with like neighbours, and to about 0.03 electron. In our tests an imbalance of under 0.2 electron followed the gradient poorly.", "The remaining notes are on the crystal's structure and ground state.", "The crystal's relaxation began in space group R-3c with 10 atoms in the primitive cell, and didn't keep that symmetry.", "Another structure of this formula, one from the Materials Project in space group Pnma, lies 11 meV per atom below the crystal.", "The electrons with a U may settle in several states, and this is the lowest that a search found in this cell.", "In our tests on oxides of tetravalent or pentavalent Cr, so narrow a gap in r²SCAN with a U was typically a quarter of HSE06's. So it may be several times too narrow, though the only one that we could set against measurement was too wide."]}, "run_times": {"this_property": ["r²SCAN+U single point with electric field gradients (20 atoms, 192 k-points, spin-polarised): 21 s on 16 vCPUs (AMD EPYC).", "r²SCAN+U single point (20 atoms, 192 k-points, spin-polarised): 25 s on 16 vCPUs (AMD EPYC).", "Together these used 12 vCPU-minutes."]}}